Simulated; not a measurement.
{"material": "amorphous SiO₂/largely crystalline HfO₂ with an oxide layer of 50% La and 50% Y", "family": "dipole layers between amorphous silica and largely crystalline hafnia", "design": {"dopant": "Y", "codopant": "La", "share": 50}, "added_cations_1e14_per_cm2": {"La": 3.63, "Y": 3.63}, "method": "Learned potentials made this structure. NEP89 quenched the two films, and PET-MAD relaxed them, and then, with every mass set to 25 u, melted the middle of the stack at 5000 K, held it at 3200 K for 4.5 ps, cooled it to 1400 K in 9 ps and then to 100 K, and relaxed it. r²SCAN at 500 eV (PAW, Γ point, dipole correction) then relaxed it for up to 12 steps, towards 0.12 eV/Å. Atoms tagged 0 stayed where the potentials put them, and those tagged 2 moved as one body. The undoped stacks' and crystalline oxides' values were calculated beforehand in the DFT code, with the same PAW files. A threshold shift is the vacuum step of a blank, which is the same stack with a layer of HfO₂, less this stack's.", "check_against_measurements": "This method missed its check: for six elements, differences between mean shifts were 0.32 V off, where 0.25 was allowed and predicting no change gives 0.44. That supports a large change's direction, and not its size. The other quantities are unchecked. Measured with Y alone, in other stacks: −0.14 V for 0.1 nm of its oxide, and −0.22 V for 0.7 nm (Zheng et al., IEEE Transactions on Electron Devices, 2022).", "limits": "There is no silicon channel, gate metal or fixed charge, and the layer was put at the interface by hand. The potentials have no explicit long-range electrostatics. PET-MAD's energies favour large dipoles more than r²SCAN's do, so it probably exaggerates differences between layers. The slab's free faces can set its gap. The melt's height is fixed by an assumed volume for each oxide, which the added thickness mostly repeats.", "note": "This is one small glass. Its step scatters from glass to glass by 0.6 to 1.2 V, depending on the layer, so only the mean of many is a prediction. A state's shares are as the DFT code divides it among the atoms, and another division would give other shares.", "zero_of_the_shifts": "The blank only adds HfO₂ to HfO₂, which should shift nothing, yet its vacuum step lies 0.26 ± 0.05 V from that of the stack with no layer, for an unknown cause. So the zero of these shifts is unsure by about that much, and those from the blank were mostly more negative than the measured ones.", "threshold_shift_of_all_cells_V": {"mean": -0.47, "standard_error": 0.073, "cells": 127, "mean_from_the_stack_with_no_layer": -0.209}, "r2SCAN": {"vacuum_step_hafnia_less_silica_eV": -1.137, "slab_gap_eV": 3.994, "highest_filled_state_shares": {"Si": 0.02, "O": 0.95, "Hf": 0.0, "La": 0.02, "Y": 0.01}, "lowest_empty_state_shares": {"Si": 0.0, "O": 0.41, "Hf": 0.59, "La": 0.0, "Y": 0.0}, "threshold_shift_V": -0.371, "largest_force_left_eV_per_angstrom": 0.081, "dopants": {"La": {"effective_coordination_number": 5.22, "oxygen_bond_angstrom": 2.416, "share_of_its_oxygens_on_Si": 0.33, "share_of_its_oxygens_on_Hf": 0.67}, "Y": {"effective_coordination_number": 5.76, "oxygen_bond_angstrom": 2.286, "share_of_its_oxygens_on_Si": 0.45, "share_of_its_oxygens_on_Hf": 0.65}}, "Si_O_Si_bridges": 41, "oxygens_on_one_Si": 13, "O_O_bonds": 0}, "structure_from_the_learned_potentials": {"cell_angstrom": [10.5, 10.5, 30.0], "elements": "Si O O O O O O Si O Si O O Si O Si Si O O O O O O O Si O Si Si Si O Si O O Si O Si O O O Si Si O O O O O O Si Si O O O O O O Si Si O O O O O Si Si O O O O Si O Si O Si O Hf Hf O Hf Hf Hf O O Hf Hf O O Hf Hf O Hf O O O O O O O Hf O Hf Hf O O O Hf O O O O O O Hf O O Hf O O O Hf O O O Hf O O O Hf O Hf O O O O O O O Hf Hf O Hf Hf O O O O La La O O O Y Y O O O La O O Y O O O La O Y", "tags": "00010101010100010110011010101001110000010110100111100011001011001011111012222121222122121121212221111221221122111111122222211221112121211221211111111111111111111111", "positions_angstrom": [[4.192, 7.309, 6.547], [10.113, 2.678, 7.223], [5.676, 0.878, 5.425], [3.622, 2.327, 10.873], [7.445, 2.252, 6.931], [8.494, 8.357, 13.743], [2.158, 2.069, 6.702], [7.066, 8.85, 13.111], [2.629, 6.923, 6.32], [9.548, 1.8, 10.516], [1.363, 6.406, 8.648], [4.172, 6.049, 9.795], [7.486, 5.762, 8.882], [6.693, 7.176, 8.769], [5.198, 10.013, 6.244], [7.576, 10.231, 10.484], [8.448, 8.192, 6.681], [7.628, 5.312, 10.409], [9.9, 10.143, 15.169], [10.499, 6.681, 6.28], [5.989, 3.708, 5.557], [2.535, 4.777, 13.739], [2.433, 7.905, 10.521], [3.377, 1.341, 7.497], [2.232, 0.421, 15.259], [1.363, 6.176, 7.02], [8.997, 8.757, 15.242], [5.959, 2.256, 6.308], [9.7, 7.339, 15.681], [1.162, 3.162, 7.383], [6.44, 9.789, 7.266], [8.997, 3.181, 11.161], [2.518, 6.386, 9.874], [7.349, 9.008, 11.523], [8.837, 1.728, 7.528], [5.156, 6.067, 6.188], [8.263, 9.516, 9.084], [6.666, 4.734, 7.928], [5.213, 7.354, 9.385], [2.116, 5.874, 12.678], [4.788, 8.552, 5.641], [4.094, 8.576, 14.946], [3.517, 7.086, 12.749], [4.737, 2.256, 7.408], [6.169, 0.654, 10.477], [1.644, 3.34, 8.939], [6.424, 5.077, 6.334], [5.259, 1.915, 11.232], [6.587, 10.186, 13.867], [3.519, 9.745, 12.294], [0.72, 6.533, 13.053], [8.926, 6.031, 8.198], [8.643, 1.626, 9.136], [3.774, 10.405, 6.914], [4.625, 7.287, 14.148], [7.541, 3.99, 11.354], [4.245, 7.67, 8.145], [7.83, 5.786, 5.833], [5.008, 8.315, 10.656], [1.404, 4.589, 6.697], [0.556, 5.088, 16.12], [0.8, 10.487, 16.004], [8.938, 6.659, 6.688], [8.978, 0.225, 6.916], [8.79, 0.577, 11.309], [2.813, 1.052, 8.995], [2.082, 5.402, 11.104], [2.212, 2.168, 9.984], [0.698, 1.717, 10.596], [3.608, 8.388, 11.529], [6.228, 3.186, 10.841], [8.029, 9.513, 7.473], [9.418, 7.923, 18.351], [9.529, 1.486, 24.148], [4.282, 9.319, 23.047], [0.783, 7.88, 24.571], [6.03, 1.484, 24.149], [0.413, 6.889, 17.252], [9.529, 6.735, 24.147], [4.072, 9.208, 21.015], [2.531, 8.202, 22.755], [7.779, 9.322, 23.05], [2.531, 6.732, 24.144], [7.778, 8.952, 20.98], [0.777, 5.439, 24.514], [0.78, 4.068, 23.046], [9.679, 4.909, 20.187], [7.775, 5.442, 24.52], [2.548, 3.025, 20.254], [2.489, 8.423, 19.191], [7.781, 2.634, 24.574], [9.574, 3.041, 19.255], [6.031, 2.954, 22.759], [2.407, 6.728, 17.1], [7.782, 7.883, 24.575], [4.28, 7.88, 24.573], [7.779, 4.072, 23.048], [6.078, 10.424, 19.672], [2.542, 10.384, 20.229], [9.582, 8.596, 20.149], [9.475, 10.439, 19.406], [2.53, 2.952, 22.753], [4.278, 2.631, 24.573], [5.844, 8.461, 20.144], [7.776, 0.192, 24.523], [9.518, 0.233, 22.563], [4.585, 0.47, 16.361], [5.511, 8.41, 18.139], [0.783, 2.63, 24.572], [2.526, 0.228, 22.562], [2.412, 7.31, 20.735], [7.064, 6.851, 19.783], [4.409, 6.733, 20.484], [5.921, 1.634, 20.569], [4.698, 6.048, 15.129], [1.109, 9.069, 16.754], [7.22, 2.027, 16.161], [0.781, 9.318, 23.046], [9.529, 8.206, 22.759], [6.026, 0.231, 22.563], [0.777, 0.189, 24.516], [4.28, 4.069, 23.046], [2.527, 5.478, 22.561], [2.934, 0.26, 18.313], [7.779, 1.772, 21.105], [6.031, 6.732, 24.147], [6.024, 5.481, 22.561], [5.883, 5.277, 20.292], [3.836, 1.46, 20.578], [0.887, 4.081, 20.942], [4.281, 0.189, 24.518], [9.506, 3.172, 14.734], [6.031, 8.205, 22.759], [4.362, 3.955, 20.889], [9.518, 5.482, 22.562], [9.623, 1.493, 20.519], [6.072, 3.512, 17.046], [9.53, 2.956, 22.759], [2.53, 1.483, 24.146], [2.931, 1.646, 16.936], [4.28, 5.438, 24.517], [0.939, 9.18, 20.996], [9.707, 5.431, 18.266], [1.23, 1.454, 20.481], [9.556, 5.377, 14.077], [7.799, 1.98, 13.936], [0.476, 6.695, 20.342], [6.002, 7.629, 13.353], [7.744, 8.914, 16.235], [4.294, 0.17, 14.092], [3.382, 8.758, 17.144], [5.305, 1.742, 12.827], [6.105, 2.374, 18.693], [5.722, 5.069, 18.306], [7.363, 6.765, 17.435], [4.211, 3.201, 16.245], [7.756, 4.492, 20.865], [2.894, 4.993, 15.848], [2.495, 3.152, 18.31], [7.684, 4.642, 16.465], [0.691, 1.419, 16.832], [6.622, 0.115, 17.403], [7.581, 4.275, 12.926], [9.726, 3.45, 16.941]]}, "structure_after_r2SCAN": {"cell_angstrom": [10.5, 10.5, 30.0], "elements": "Si O O O O O O Si O Si O O Si O Si Si O O O O O O O Si O Si Si Si O Si O O Si O Si O O O Si Si O O O O O O Si Si O O O O O O Si Si O O O O O Si Si O O O O Si O Si O Si O Hf Hf O Hf Hf Hf O O Hf Hf O O Hf Hf O Hf O O O O O O O Hf O Hf Hf O O O Hf O O O O O O Hf O O Hf O O O Hf O O O Hf O O O Hf O Hf O O O O O O O Hf Hf O Hf Hf O O O O La La O O O Y Y O O O La O O Y O O O La O Y", "tags": "00010101010100010110011010101001110000010110100111100011001011001011111012222121222122121121212221111221221122111111122222211221112121211221211111111111111111111111", "positions_angstrom": [[4.192, 7.309, 6.547], [10.113, 2.678, 7.223], [5.676, 0.878, 5.425], [3.623, 2.327, 10.863], [7.445, 2.252, 6.931], [8.501, 8.217, 13.616], [2.158, 2.069, 6.702], [7.069, 8.739, 13.02], [2.629, 6.923, 6.32], [9.544, 1.79, 10.513], [1.363, 6.406, 8.648], [4.187, 6.035, 9.774], [7.486, 5.762, 8.882], [6.693, 7.176, 8.769], [5.198, 10.013, 6.244], [7.566, 10.215, 10.462], [8.448, 8.192, 6.681], [7.626, 5.301, 10.404], [9.916, 9.993, 15.024], [10.499, 6.681, 6.28], [5.989, 3.708, 5.557], [2.568, 4.657, 13.644], [2.415, 7.86, 10.51], [3.377, 1.341, 7.497], [2.217, 0.321, 15.141], [1.363, 6.176, 7.02], [9.012, 8.611, 15.11], [5.959, 2.256, 6.308], [9.711, 7.198, 15.559], [1.162, 3.162, 7.383], [6.44, 9.789, 7.266], [8.995, 3.173, 11.156], [2.53, 6.355, 9.854], [7.353, 8.954, 11.442], [8.837, 1.728, 7.528], [5.156, 6.067, 6.188], [8.263, 9.516, 9.084], [6.666, 4.734, 7.928], [5.213, 7.354, 9.385], [2.154, 5.788, 12.621], [4.788, 8.552, 5.641], [4.148, 8.481, 14.859], [3.522, 7.01, 12.7], [4.737, 2.256, 7.408], [6.162, 0.633, 10.441], [1.644, 3.34, 8.939], [6.424, 5.077, 6.334], [5.256, 1.897, 11.202], [6.589, 10.067, 13.784], [3.46, 9.701, 12.278], [0.771, 6.464, 13.001], [8.926, 6.031, 8.198], [8.643, 1.626, 9.136], [3.774, 10.405, 6.914], [4.654, 7.184, 14.062], [7.527, 3.974, 11.337], [4.245, 7.67, 8.145], [7.83, 5.786, 5.833], [4.982, 8.312, 10.65], [1.404, 4.589, 6.697], [0.598, 4.974, 15.998], [0.797, 10.361, 15.884], [8.938, 6.659, 6.688], [8.978, 0.225, 6.916], [8.77, 0.571, 11.304], [2.813, 1.052, 8.995], [2.106, 5.331, 11.046], [2.21, 2.169, 9.984], [0.695, 1.714, 10.596], [3.578, 8.347, 11.518], [6.233, 3.158, 10.806], [8.029, 9.513, 7.473], [9.443, 7.803, 18.222], [9.517, 1.36, 24.001], [4.27, 9.193, 22.9], [0.771, 7.754, 24.424], [6.018, 1.358, 24.002], [0.444, 6.775, 17.129], [9.517, 6.609, 24.0], [4.049, 9.071, 20.868], [2.519, 8.076, 22.608], [7.767, 9.196, 22.903], [2.519, 6.606, 23.997], [7.774, 8.803, 20.835], [0.765, 5.313, 24.367], [0.768, 3.942, 22.898], [9.665, 4.793, 20.052], [7.763, 5.316, 24.374], [2.535, 2.897, 20.133], [2.466, 8.292, 19.049], [7.77, 2.508, 24.427], [9.552, 2.92, 19.123], [6.019, 2.828, 22.612], [2.439, 6.607, 16.986], [7.77, 7.757, 24.428], [4.268, 7.754, 24.426], [7.767, 3.946, 22.901], [6.066, 10.295, 19.544], [2.526, 10.263, 20.098], [9.582, 8.479, 20.011], [9.454, 10.325, 19.277], [2.519, 2.826, 22.606], [4.266, 2.505, 24.426], [5.836, 8.33, 20.002], [7.764, 0.066, 24.376], [9.506, 0.106, 22.416], [4.568, 0.344, 16.291], [5.518, 8.278, 18.004], [0.771, 2.504, 24.425], [2.514, 0.102, 22.415], [2.414, 7.189, 20.597], [7.059, 6.715, 19.634], [4.412, 6.61, 20.348], [5.922, 1.506, 20.428], [4.734, 5.934, 15.027], [1.116, 8.939, 16.618], [7.173, 1.868, 15.996], [0.769, 9.192, 22.899], [9.517, 8.08, 22.612], [6.014, 0.105, 22.416], [0.765, 0.063, 24.369], [4.268, 3.943, 22.899], [2.515, 5.352, 22.414], [2.897, 0.14, 18.189], [7.77, 1.642, 21.008], [6.019, 6.606, 24.0], [6.012, 5.355, 22.414], [5.869, 5.147, 20.13], [3.829, 1.338, 20.437], [0.875, 3.96, 20.797], [4.269, 0.063, 24.371], [9.549, 3.033, 14.632], [6.02, 8.079, 22.612], [4.346, 3.835, 20.742], [9.506, 5.356, 22.415], [9.604, 1.378, 20.387], [6.094, 3.372, 16.918], [9.518, 2.83, 22.612], [2.519, 1.356, 23.999], [2.908, 1.528, 16.827], [4.268, 5.312, 24.37], [0.934, 9.062, 20.855], [9.745, 5.314, 18.141], [1.214, 1.333, 20.362], [9.612, 5.244, 13.976], [7.845, 1.852, 13.816], [0.464, 6.58, 20.228], [6.011, 7.514, 13.228], [7.764, 8.771, 16.105], [4.321, 0.1, 14.038], [3.398, 8.64, 17.034], [5.323, 1.692, 12.788], [6.138, 2.257, 18.57], [5.694, 4.944, 18.149], [7.375, 6.62, 17.306], [4.213, 3.058, 16.144], [7.737, 4.365, 20.725], [2.933, 4.869, 15.756], [2.449, 3.043, 18.189], [7.729, 4.486, 16.377], [0.657, 1.281, 16.722], [6.632, -0.028, 17.273], [7.557, 4.225, 12.909], [9.787, 3.338, 16.839]]}, "run_times": ["melt and quench of 2 cells with the learned potential PET-MAD, 64 runs (164 atoms): 2,555 to 6,030 s each on 4 vCPUs (AMD EPYC, Intel Xeon).", "r²SCAN relaxation, 128 runs (164 atoms): 91 to 1,056 s each on 16 vCPUs (AMD EPYC, Intel Xeon).", "HSE06 single point, 4 runs (164 atoms): 394 to 1,043 s each on 16 vCPUs (AMD EPYC, Intel Xeon)."]}